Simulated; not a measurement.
{"formula": "La2Ni3InGe4", "space_group": "P-4m2", "property": "orbital make-up of the electronic states", "method": {"name": "r²SCAN, with Löwdin's projections of the states", "program": "our DFT code", "known_error": "In our tests on 61 crystals, our DFT code and VASP agreed within 0.05 eV on a centre and 1 point on a share nine times in ten, but another choice of orbitals often changes a share by 10 to 60% of itself, and typically moves a centre by 0.1 eV, or by 0.3 for an early metal's d and 0.7 for a metal's p."}, "notes": ["Our DFT code projects the states on free atoms' orbitals, made orthogonal by Löwdin's method, and our own script averages over energy, so counts and shares are approximate.", "A shell's centre is the mean energy of the middle 80% of its filled states, over all its element's atoms, and its marks are the means around their 10% and 90% points. Its count includes its share of the bonds, so a formally empty shell has one too.", "Energies are from the Fermi level, and states are counted down to −12 eV, or −17 for La 5d, In 5s, In 5p, Ge 4s and Ge 4p. A shell may have gaps between its marks, so its centre is a mean and needn't be a level. Weight in a distant band can pull a mark far out, and the centre too.", "Densities of states are of both spins, and are converged to about 5%, except beside narrow peaks and in dips. Those at the Fermi level are averaged over about 0.1 eV, so beside a steep edge they take in its tail.", "The rest of the states lies in shells that aren't named, such as most elements' outer s, or in no orbital, as between the atoms. Most metals' empty p shells aren't projected on, so their neighbours' counts and shares take in part of that weight.", "The d shell of La is wide enough to take in part of the neighbours' states, so its weight in the filled states and at the Fermi level can be too high.", "The f shell of La is empty in the free atom, so its count is mixed in from other states, and its weight in the filled states and at the Fermi level depends much on the projection.", "These states are calculated without spin–orbit coupling, which would split In 5p."], "structure": {"cell": {"a": 4.235, "c": 10.284}, "sites": [["La", "2g", 0, 0.5, 0.2674], ["Ni", "1a", 0, 0, 0], ["Ni", "2g", 0, 0.5, 0.6121], ["In", "1b", 0.5, 0.5, 0], ["Ge", "1c", 0.5, 0.5, 0.5], ["Ge", "1d", 0, 0, 0.5], ["Ge", "2g", 0, 0.5, 0.8432]], "relaxed_in": "r²SCAN", "starting_structure": "a calculated one from the Alexandria database"}, "values": {"filled_shells": {"La 5d": {"electrons_per_atom": 2.3, "centre_eV": -2.84, "lower_mark_eV": -8.4, "upper_mark_eV": -0.5}, "La 4f": {"electrons_per_atom": 0.2, "centre_eV": -1.81, "lower_mark_eV": -5.3, "upper_mark_eV": -0.2}, "Ni 3d": {"electrons_per_atom": 8.9, "centre_eV": -1.92, "lower_mark_eV": -3.3, "upper_mark_eV": -0.9}, "In 5s": {"electrons_per_atom": 0.9, "centre_eV": -6.94, "lower_mark_eV": -10.3, "upper_mark_eV": -3.4}, "In 5p": {"electrons_per_atom": 2.0, "centre_eV": -4.27, "lower_mark_eV": -9.2, "upper_mark_eV": -1.1}, "Ge 4s": {"electrons_per_atom": 1.4, "centre_eV": -8.85, "lower_mark_eV": -10.7, "upper_mark_eV": -4.2}, "Ge 4p": {"electrons_per_atom": 2.9, "centre_eV": -3.2, "lower_mark_eV": -6.5, "upper_mark_eV": -0.9}}, "states_at_the_fermi_level_per_eV_per_atom": 0.42, "mean_states_per_eV_per_atom_in_ranges_from_the_fermi_level": {"−1.5 to 0 eV": 0.89, "−0.3 to 0 eV": 0.42, "0 to 0.3 eV": 0.39, "0 to 1.5 eV": 0.33}, "shares_at_the_fermi_level_percent": {"Ni 3d": 38, "Ge 4p": 25, "La 5d": 19, "Ge 4s": 5, "La 4f": 4, "In 5p": 3, "the rest": 6}, "states_at_the_fermi_level_per_eV_per_atom_of_its_element": {"La 5d": 0.4, "La 4f": 0.092, "Ni 3d": 0.53, "In 5s": 0.021, "In 5p": 0.12, "Ge 4s": 0.05, "Ge 4p": 0.26}}, "ground_state": {"method": "r²SCAN", "program": "our DFT code", "energy_above_hull_meV_per_atom": 40, "magnetic_order": "none"}, "notes_on_the_results": {"notes": ["Within 1.5 eV of the Fermi level the density of states, per eV and atom and averaged over about 0.1 eV, is highest (1.70) at −1.20 eV. It stays above half of that from −2.23 to −0.78 eV, which reaches beyond those 1.5 eV. Within 1.5 eV of the Fermi level it is lowest (0.22) at +0.95 eV."]}, "run_times": {"this_property": ["Our DFT code, r²SCAN single point with density of states (10 atoms, 324 k-points, 1,792-point k-mesh for the density of states): 40 s on 16 vCPUs (AMD EPYC)."]}}